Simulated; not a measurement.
{"series": "A molecule breaks one of a surface atom's bonds (the proton's relay: none; the surface: Ge(100)-(2×1), with one Br on each dimer atom; the site: 1; the bond: to *GeBr (a dimer bond); the atom's end groups: Br; the atom's bonds to the solid: 3)", "what_changes": "the etchant", "about": "These values are gathered from the members' own records, and the series may have further members that aren't given here. A pair of members is compared in the methods that have both. The methods disagree on it if two put it in opposite orders, each by more than any stated margin, and it's otherwise too close to tell if one is within that margin. Signs are counted likewise. A percentage is null where the mean size is within the margin. Agreement between methods doesn't show that they're right.", "quantities": [{"quantity": "the barrier from the lowest earlier minimum on the surface to the saddle, in eV", "methods_and_checks": [{"for": ["Br₂", "HBr", "HCl", "HF", "H₂O"], "about": "Plane-wave PAW DFT on slabs in VASP 6.6.1, with no zero-point terms. A learned potential proposed the structures, r²SCAN+rVV10 converged them, and any other method is a single point on those. Where 17 saddles from the same search were set against experiments, mostly for small molecules on silicon and metals, r²SCAN+rVV10's energy from the gas was off by 0.38 eV on average (70% of their mean size), and too low in 16. Against seven measured activation energies of eliminations from silanes, halodisilanes and germanes in the gas, r²SCAN+rVV10 with zero-point terms was off by 0.18 eV on average (8%), and missed our mark on the changes between like reactions (0.28 eV off, or about 100% of their mean size). On those molecules ωB97M-V (7%) and CCSD(T) (5%) met our marks. The highest step of one atom's removal didn't predict the measured activation energies of eight whole etches of Si and SiO₂, and missed our mark. Three of those, all by halogens or their atoms, had a stage for which no path to a stable product was found, and the other five were off by 0.8 eV on average (about 80%). These checks, and any counts of repeated searches, are from calculations in our DFT code, another code. The quickest 26 of 28 steps that were searched afresh in both codes had the same sort of outcome, though in one a search found only a part of the path. Their r²SCAN+rVV10 barriers and other energies differed by a mean 0.018 eV (under 2%), and by at most 0.05 eV but for two reaction energies (0.13 and 0.28 eV), whose searches probably found different products. The other 2 weren't compared. RPBE has no dispersion term, so can put a state that dispersion binds, as it does a large adsorbed molecule, far too high. The methods' agreement is therefore also counted without it. A value “on a cluster” is a hybrid's on the slab, corrected to the named method on a cluster that is cut from it, and so isn't independent of that hybrid's."}, {"for": ["Cl₂", "F₂"], "about": "Plane-wave PAW DFT on slabs in VASP 6.6.1, with no zero-point terms. A learned potential proposed the structures, r²SCAN+rVV10 converged them, and any other method is a single point on those. Where 17 saddles from the same search were set against experiments, mostly for small molecules on silicon and metals, r²SCAN+rVV10's energy from the gas was off by 0.38 eV on average (70% of their mean size), and too low in 16. Against seven measured activation energies of eliminations from silanes, halodisilanes and germanes in the gas, r²SCAN+rVV10 with zero-point terms was off by 0.18 eV on average (8%), and missed our mark on the changes between like reactions (0.28 eV off, or about 100% of their mean size). On those molecules ωB97M-V (7%) and CCSD(T) (5%) met our marks. The highest step of one atom's removal didn't predict the measured activation energies of eight whole etches of Si and SiO₂, and missed our mark. Three of those, all by halogens or their atoms, had a stage for which no path to a stable product was found, and the other five were off by 0.8 eV on average (about 80%). These checks, and any counts of repeated searches, are from calculations in our DFT code, another code. The quickest 26 of 28 steps that were searched afresh in both codes had the same sort of outcome, though in one a search found only a part of the path. Their r²SCAN+rVV10 barriers and other energies differed by a mean 0.018 eV (under 2%), and by at most 0.05 eV but for two reaction energies (0.13 and 0.28 eV), whose searches probably found different products. The other 2 weren't compared. RPBE has no dispersion term, so can put a state that dispersion binds, as it does a large adsorbed molecule, far too high. The methods' agreement is therefore also counted without it."}], "members": [{"member": "Br₂", "note": "Its own record lists a doubt.", "r²SCAN+rVV10": 0.61, "HSE06-D3(BJ)": 0.7, "rev-vdW-DF2": 0.47, "RPBE": 1.53, "ωB97M-V on a cluster": 0.9}, {"member": "Cl₂", "note": "No path was found. A search for the etchant's first reaction there has a record of its own."}, {"member": "F₂", "note": "No path was found. A search for the etchant's first reaction there has a record of its own."}, {"member": "HBr", "r²SCAN+rVV10": 1.8, "HSE06-D3(BJ)": 1.88, "rev-vdW-DF2": 1.57, "RPBE": 2.33, "ωB97M-V on a cluster": 2.12}, {"member": "HCl", "r²SCAN+rVV10": 1.9, "HSE06-D3(BJ)": 1.98, "rev-vdW-DF2": 1.71, "RPBE": 2.44, "ωB97M-V on a cluster": 2.14}, {"member": "HF", "r²SCAN+rVV10": 1.94, "HSE06-D3(BJ)": 2.01, "rev-vdW-DF2": 1.8, "RPBE": 2.02}, {"member": "H₂O", "r²SCAN+rVV10": 1.81, "HSE06-D3(BJ)": 1.89, "rev-vdW-DF2": 1.65, "RPBE": 2.04, "ωB97M-V on a cluster": 1.88}], "agreement": {"margin": 0.03, "all methods but RPBE and ωB97M-V on a cluster": {"on_each_member's_sign": {"agree": 5, "disagree": 0}, "on_each_pair's_order": {"agree": 8, "disagree": 0, "too_close_to_tell": 2}}, "all methods": {"on_each_member's_sign": {"agree": 5, "disagree": 0}, "on_each_pair's_order": {"agree": 5, "disagree": 3, "too_close_to_tell": 2}}, "HSE06-D3(BJ) against r²SCAN+rVV10": {"on_each_member's_sign": {"agree": 5, "disagree": 0}, "on_each_pair's_order": {"agree": 8, "disagree": 0, "too_close_to_tell": 2}, "mean_difference": 0.08, "mean_absolute_difference_as_percent_of_the_mean_size": 5.0, "mean_absolute_difference_in_changes_between_members_as_percent_of_their_mean_size": 1.4}, "rev-vdW-DF2 against r²SCAN+rVV10": {"on_each_member's_sign": {"agree": 5, "disagree": 0}, "on_each_pair's_order": {"agree": 9, "disagree": 0, "too_close_to_tell": 1}, "mean_difference": -0.172, "mean_absolute_difference_as_percent_of_the_mean_size": 10.7, "mean_absolute_difference_in_changes_between_members_as_percent_of_their_mean_size": 8.3}, "RPBE against r²SCAN+rVV10": {"on_each_member's_sign": {"agree": 5, "disagree": 0}, "on_each_pair's_order": {"agree": 6, "disagree": 2, "too_close_to_tell": 2}, "mean_difference": 0.46, "mean_absolute_difference_as_percent_of_the_mean_size": 28.5, "mean_absolute_difference_in_changes_between_members_as_percent_of_their_mean_size": 72.1}, "ωB97M-V on a cluster against r²SCAN+rVV10": {"on_each_member's_sign": {"agree": 4, "disagree": 0}, "on_each_pair's_order": {"agree": 4, "disagree": 0, "too_close_to_tell": 2}, "mean_difference": 0.23, "mean_absolute_difference_as_percent_of_the_mean_size": 15.0, "mean_absolute_difference_in_changes_between_members_as_percent_of_their_mean_size": 20.6}}}, {"quantity": "the largest rise on the whole way from the reactants to the products, any desorption included, in eV", "methods_and_checks": [{"for": ["Br₂", "HBr", "HCl", "HF", "H₂O"], "about": "Plane-wave PAW DFT on slabs in VASP 6.6.1, with no zero-point terms. A learned potential proposed the structures, r²SCAN+rVV10 converged them, and any other method is a single point on those. Where 17 saddles from the same search were set against experiments, mostly for small molecules on silicon and metals, r²SCAN+rVV10's energy from the gas was off by 0.38 eV on average (70% of their mean size), and too low in 16. Against seven measured activation energies of eliminations from silanes, halodisilanes and germanes in the gas, r²SCAN+rVV10 with zero-point terms was off by 0.18 eV on average (8%), and missed our mark on the changes between like reactions (0.28 eV off, or about 100% of their mean size). On those molecules ωB97M-V (7%) and CCSD(T) (5%) met our marks. The highest step of one atom's removal didn't predict the measured activation energies of eight whole etches of Si and SiO₂, and missed our mark. Three of those, all by halogens or their atoms, had a stage for which no path to a stable product was found, and the other five were off by 0.8 eV on average (about 80%). These checks, and any counts of repeated searches, are from calculations in our DFT code, another code. The quickest 26 of 28 steps that were searched afresh in both codes had the same sort of outcome, though in one a search found only a part of the path. Their r²SCAN+rVV10 barriers and other energies differed by a mean 0.018 eV (under 2%), and by at most 0.05 eV but for two reaction energies (0.13 and 0.28 eV), whose searches probably found different products. The other 2 weren't compared. RPBE has no dispersion term, so can put a state that dispersion binds, as it does a large adsorbed molecule, far too high. The methods' agreement is therefore also counted without it. A value “on a cluster” is a hybrid's on the slab, corrected to the named method on a cluster that is cut from it, and so isn't independent of that hybrid's."}, {"for": ["Cl₂", "F₂"], "about": "Plane-wave PAW DFT on slabs in VASP 6.6.1, with no zero-point terms. A learned potential proposed the structures, r²SCAN+rVV10 converged them, and any other method is a single point on those. Where 17 saddles from the same search were set against experiments, mostly for small molecules on silicon and metals, r²SCAN+rVV10's energy from the gas was off by 0.38 eV on average (70% of their mean size), and too low in 16. Against seven measured activation energies of eliminations from silanes, halodisilanes and germanes in the gas, r²SCAN+rVV10 with zero-point terms was off by 0.18 eV on average (8%), and missed our mark on the changes between like reactions (0.28 eV off, or about 100% of their mean size). On those molecules ωB97M-V (7%) and CCSD(T) (5%) met our marks. The highest step of one atom's removal didn't predict the measured activation energies of eight whole etches of Si and SiO₂, and missed our mark. Three of those, all by halogens or their atoms, had a stage for which no path to a stable product was found, and the other five were off by 0.8 eV on average (about 80%). These checks, and any counts of repeated searches, are from calculations in our DFT code, another code. The quickest 26 of 28 steps that were searched afresh in both codes had the same sort of outcome, though in one a search found only a part of the path. Their r²SCAN+rVV10 barriers and other energies differed by a mean 0.018 eV (under 2%), and by at most 0.05 eV but for two reaction energies (0.13 and 0.28 eV), whose searches probably found different products. The other 2 weren't compared. RPBE has no dispersion term, so can put a state that dispersion binds, as it does a large adsorbed molecule, far too high. The methods' agreement is therefore also counted without it."}], "members": [{"member": "Br₂", "note": "Its own record lists a doubt.", "r²SCAN+rVV10": 0.61, "HSE06-D3(BJ)": 0.7, "rev-vdW-DF2": 0.47, "RPBE": 1.66, "ωB97M-V on a cluster": 0.9}, {"member": "Cl₂", "note": "No path was found. A search for the etchant's first reaction there has a record of its own."}, {"member": "F₂", "note": "No path was found. A search for the etchant's first reaction there has a record of its own."}, {"member": "HBr", "r²SCAN+rVV10": 1.8, "HSE06-D3(BJ)": 1.88, "rev-vdW-DF2": 1.57, "RPBE": 2.38, "ωB97M-V on a cluster": 2.12}, {"member": "HCl", "r²SCAN+rVV10": 1.9, "HSE06-D3(BJ)": 1.98, "rev-vdW-DF2": 1.71, "RPBE": 2.44, "ωB97M-V on a cluster": 2.14}, {"member": "HF", "r²SCAN+rVV10": 1.94, "HSE06-D3(BJ)": 2.01, "rev-vdW-DF2": 1.8, "RPBE": 2.15}, {"member": "H₂O", "r²SCAN+rVV10": 1.81, "HSE06-D3(BJ)": 1.89, "rev-vdW-DF2": 1.65, "RPBE": 2.2, "ωB97M-V on a cluster": 1.88}], "agreement": {"margin": 0.03, "all methods but RPBE and ωB97M-V on a cluster": {"on_each_member's_sign": {"agree": 5, "disagree": 0}, "on_each_pair's_order": {"agree": 8, "disagree": 0, "too_close_to_tell": 2}}, "all methods": {"on_each_member's_sign": {"agree": 5, "disagree": 0}, "on_each_pair's_order": {"agree": 5, "disagree": 4, "too_close_to_tell": 1}}, "HSE06-D3(BJ) against r²SCAN+rVV10": {"on_each_member's_sign": {"agree": 5, "disagree": 0}, "on_each_pair's_order": {"agree": 8, "disagree": 0, "too_close_to_tell": 2}, "mean_difference": 0.08, "mean_absolute_difference_as_percent_of_the_mean_size": 5.0, "mean_absolute_difference_in_changes_between_members_as_percent_of_their_mean_size": 1.4}, "rev-vdW-DF2 against r²SCAN+rVV10": {"on_each_member's_sign": {"agree": 5, "disagree": 0}, "on_each_pair's_order": {"agree": 9, "disagree": 0, "too_close_to_tell": 1}, "mean_difference": -0.172, "mean_absolute_difference_as_percent_of_the_mean_size": 10.7, "mean_absolute_difference_in_changes_between_members_as_percent_of_their_mean_size": 8.3}, "RPBE against r²SCAN+rVV10": {"on_each_member's_sign": {"agree": 5, "disagree": 0}, "on_each_pair's_order": {"agree": 6, "disagree": 3, "too_close_to_tell": 1}, "mean_difference": 0.554, "mean_absolute_difference_as_percent_of_the_mean_size": 34.4, "mean_absolute_difference_in_changes_between_members_as_percent_of_their_mean_size": 67.8}, "ωB97M-V on a cluster against r²SCAN+rVV10": {"on_each_member's_sign": {"agree": 4, "disagree": 0}, "on_each_pair's_order": {"agree": 4, "disagree": 0, "too_close_to_tell": 2}, "mean_difference": 0.23, "mean_absolute_difference_as_percent_of_the_mean_size": 15.0, "mean_absolute_difference_in_changes_between_members_as_percent_of_their_mean_size": 20.6}}}, {"quantity": "the saddle's energy from the gas, in eV", "methods_and_checks": [{"for": ["Br₂", "HBr", "HCl", "HF", "H₂O"], "about": "Plane-wave PAW DFT on slabs in VASP 6.6.1, with no zero-point terms. A learned potential proposed the structures, r²SCAN+rVV10 converged them, and any other method is a single point on those. Where 17 saddles from the same search were set against experiments, mostly for small molecules on silicon and metals, r²SCAN+rVV10's energy from the gas was off by 0.38 eV on average (70% of their mean size), and too low in 16. Against seven measured activation energies of eliminations from silanes, halodisilanes and germanes in the gas, r²SCAN+rVV10 with zero-point terms was off by 0.18 eV on average (8%), and missed our mark on the changes between like reactions (0.28 eV off, or about 100% of their mean size). On those molecules ωB97M-V (7%) and CCSD(T) (5%) met our marks. The highest step of one atom's removal didn't predict the measured activation energies of eight whole etches of Si and SiO₂, and missed our mark. Three of those, all by halogens or their atoms, had a stage for which no path to a stable product was found, and the other five were off by 0.8 eV on average (about 80%). These checks, and any counts of repeated searches, are from calculations in our DFT code, another code. The quickest 26 of 28 steps that were searched afresh in both codes had the same sort of outcome, though in one a search found only a part of the path. Their r²SCAN+rVV10 barriers and other energies differed by a mean 0.018 eV (under 2%), and by at most 0.05 eV but for two reaction energies (0.13 and 0.28 eV), whose searches probably found different products. The other 2 weren't compared. RPBE has no dispersion term, so can put a state that dispersion binds, as it does a large adsorbed molecule, far too high. The methods' agreement is therefore also counted without it. A value “on a cluster” is a hybrid's on the slab, corrected to the named method on a cluster that is cut from it, and so isn't independent of that hybrid's."}, {"for": ["Cl₂", "F₂"], "about": "Plane-wave PAW DFT on slabs in VASP 6.6.1, with no zero-point terms. A learned potential proposed the structures, r²SCAN+rVV10 converged them, and any other method is a single point on those. Where 17 saddles from the same search were set against experiments, mostly for small molecules on silicon and metals, r²SCAN+rVV10's energy from the gas was off by 0.38 eV on average (70% of their mean size), and too low in 16. Against seven measured activation energies of eliminations from silanes, halodisilanes and germanes in the gas, r²SCAN+rVV10 with zero-point terms was off by 0.18 eV on average (8%), and missed our mark on the changes between like reactions (0.28 eV off, or about 100% of their mean size). On those molecules ωB97M-V (7%) and CCSD(T) (5%) met our marks. The highest step of one atom's removal didn't predict the measured activation energies of eight whole etches of Si and SiO₂, and missed our mark. Three of those, all by halogens or their atoms, had a stage for which no path to a stable product was found, and the other five were off by 0.8 eV on average (about 80%). These checks, and any counts of repeated searches, are from calculations in our DFT code, another code. The quickest 26 of 28 steps that were searched afresh in both codes had the same sort of outcome, though in one a search found only a part of the path. Their r²SCAN+rVV10 barriers and other energies differed by a mean 0.018 eV (under 2%), and by at most 0.05 eV but for two reaction energies (0.13 and 0.28 eV), whose searches probably found different products. The other 2 weren't compared. RPBE has no dispersion term, so can put a state that dispersion binds, as it does a large adsorbed molecule, far too high. The methods' agreement is therefore also counted without it."}], "members": [{"member": "Br₂", "note": "Its own record lists a doubt.", "r²SCAN+rVV10": 0.35, "HSE06-D3(BJ)": 0.4, "rev-vdW-DF2": 0.2, "RPBE": 1.66, "ωB97M-V on a cluster": 0.68}, {"member": "Cl₂", "note": "No path was found. A search for the etchant's first reaction there has a record of its own."}, {"member": "F₂", "note": "No path was found. A search for the etchant's first reaction there has a record of its own."}, {"member": "HBr", "r²SCAN+rVV10": 1.61, "HSE06-D3(BJ)": 1.65, "rev-vdW-DF2": 1.38, "RPBE": 2.38, "ωB97M-V on a cluster": 1.93}, {"member": "HCl", "r²SCAN+rVV10": 1.71, "HSE06-D3(BJ)": 1.78, "rev-vdW-DF2": 1.53, "RPBE": 2.45, "ωB97M-V on a cluster": 1.98}, {"member": "HF", "r²SCAN+rVV10": 1.53, "HSE06-D3(BJ)": 1.73, "rev-vdW-DF2": 1.46, "RPBE": 2.15, "ωB97M-V on a cluster": 1.7}, {"member": "H₂O", "r²SCAN+rVV10": 1.29, "HSE06-D3(BJ)": 1.46, "rev-vdW-DF2": 1.18, "RPBE": 2.2, "ωB97M-V on a cluster": 1.42}], "agreement": {"margin": 0.03, "all methods but RPBE and ωB97M-V on a cluster": {"on_each_member's_sign": {"agree": 5, "disagree": 0}, "on_each_pair's_order": {"agree": 9, "disagree": 1}}, "all methods": {"on_each_member's_sign": {"agree": 5, "disagree": 0}, "on_each_pair's_order": {"agree": 8, "disagree": 2}}, "HSE06-D3(BJ) against r²SCAN+rVV10": {"on_each_member's_sign": {"agree": 5, "disagree": 0}, "on_each_pair's_order": {"agree": 9, "disagree": 1}, "mean_difference": 0.106, "mean_absolute_difference_as_percent_of_the_mean_size": 8.2, "mean_absolute_difference_in_changes_between_members_as_percent_of_their_mean_size": 14.5}, "rev-vdW-DF2 against r²SCAN+rVV10": {"on_each_member's_sign": {"agree": 5, "disagree": 0}, "on_each_pair's_order": {"agree": 9, "disagree": 1}, "mean_difference": -0.148, "mean_absolute_difference_as_percent_of_the_mean_size": 11.4, "mean_absolute_difference_in_changes_between_members_as_percent_of_their_mean_size": 12.8}, "RPBE against r²SCAN+rVV10": {"on_each_member's_sign": {"agree": 5, "disagree": 0}, "on_each_pair's_order": {"agree": 9, "disagree": 1}, "mean_difference": 0.87, "mean_absolute_difference_as_percent_of_the_mean_size": 67.0, "mean_absolute_difference_in_changes_between_members_as_percent_of_their_mean_size": 51.0}, "ωB97M-V on a cluster against r²SCAN+rVV10": {"on_each_member's_sign": {"agree": 5, "disagree": 0}, "on_each_pair's_order": {"agree": 10, "disagree": 0}, "mean_difference": 0.244, "mean_absolute_difference_as_percent_of_the_mean_size": 18.8, "mean_absolute_difference_in_changes_between_members_as_percent_of_their_mean_size": 18.1}}}, {"quantity": "the adsorption energy, in eV", "methods_and_checks": [{"for": ["Br₂", "HBr", "HCl", "HF", "H₂O"], "about": "Plane-wave PAW DFT on slabs in VASP 6.6.1, with no zero-point terms. A learned potential proposed the structures, r²SCAN+rVV10 converged them, and any other method is a single point on those. Where 17 saddles from the same search were set against experiments, mostly for small molecules on silicon and metals, r²SCAN+rVV10's energy from the gas was off by 0.38 eV on average (70% of their mean size), and too low in 16. Against seven measured activation energies of eliminations from silanes, halodisilanes and germanes in the gas, r²SCAN+rVV10 with zero-point terms was off by 0.18 eV on average (8%), and missed our mark on the changes between like reactions (0.28 eV off, or about 100% of their mean size). On those molecules ωB97M-V (7%) and CCSD(T) (5%) met our marks. The highest step of one atom's removal didn't predict the measured activation energies of eight whole etches of Si and SiO₂, and missed our mark. Three of those, all by halogens or their atoms, had a stage for which no path to a stable product was found, and the other five were off by 0.8 eV on average (about 80%). These checks, and any counts of repeated searches, are from calculations in our DFT code, another code. The quickest 26 of 28 steps that were searched afresh in both codes had the same sort of outcome, though in one a search found only a part of the path. Their r²SCAN+rVV10 barriers and other energies differed by a mean 0.018 eV (under 2%), and by at most 0.05 eV but for two reaction energies (0.13 and 0.28 eV), whose searches probably found different products. The other 2 weren't compared. RPBE has no dispersion term, so can put a state that dispersion binds, as it does a large adsorbed molecule, far too high. The methods' agreement is therefore also counted without it. A value “on a cluster” is a hybrid's on the slab, corrected to the named method on a cluster that is cut from it, and so isn't independent of that hybrid's."}, {"for": ["Cl₂", "F₂"], "about": "Plane-wave PAW DFT on slabs in VASP 6.6.1, with no zero-point terms. A learned potential proposed the structures, r²SCAN+rVV10 converged them, and any other method is a single point on those. Where 17 saddles from the same search were set against experiments, mostly for small molecules on silicon and metals, r²SCAN+rVV10's energy from the gas was off by 0.38 eV on average (70% of their mean size), and too low in 16. Against seven measured activation energies of eliminations from silanes, halodisilanes and germanes in the gas, r²SCAN+rVV10 with zero-point terms was off by 0.18 eV on average (8%), and missed our mark on the changes between like reactions (0.28 eV off, or about 100% of their mean size). On those molecules ωB97M-V (7%) and CCSD(T) (5%) met our marks. The highest step of one atom's removal didn't predict the measured activation energies of eight whole etches of Si and SiO₂, and missed our mark. Three of those, all by halogens or their atoms, had a stage for which no path to a stable product was found, and the other five were off by 0.8 eV on average (about 80%). These checks, and any counts of repeated searches, are from calculations in our DFT code, another code. The quickest 26 of 28 steps that were searched afresh in both codes had the same sort of outcome, though in one a search found only a part of the path. Their r²SCAN+rVV10 barriers and other energies differed by a mean 0.018 eV (under 2%), and by at most 0.05 eV but for two reaction energies (0.13 and 0.28 eV), whose searches probably found different products. The other 2 weren't compared. RPBE has no dispersion term, so can put a state that dispersion binds, as it does a large adsorbed molecule, far too high. The methods' agreement is therefore also counted without it."}], "members": [{"member": "Br₂", "note": "Its own record lists a doubt.", "r²SCAN+rVV10": -0.26, "HSE06-D3(BJ)": -0.3, "rev-vdW-DF2": -0.27, "RPBE": 0.12, "ωB97M-V on a cluster": -0.22}, {"member": "Cl₂", "note": "Its own record lists a doubt. A search for the etchant's first reaction there has a record of its own.", "r²SCAN+rVV10": -0.21, "HSE06-D3(BJ)": -0.22, "rev-vdW-DF2": -0.22, "RPBE": 0.11}, {"member": "F₂", "note": "Its own record lists a doubt. A search for the etchant's first reaction there has a record of its own.", "r²SCAN+rVV10": -0.19, "HSE06-D3(BJ)": 0.06, "rev-vdW-DF2": -0.27, "RPBE": -0.01}, {"member": "HBr", "r²SCAN+rVV10": -0.2, "HSE06-D3(BJ)": -0.23, "rev-vdW-DF2": -0.19, "RPBE": 0.05, "ωB97M-V on a cluster": -0.2}, {"member": "HCl", "r²SCAN+rVV10": -0.19, "HSE06-D3(BJ)": -0.2, "rev-vdW-DF2": -0.19, "RPBE": 0.01, "ωB97M-V on a cluster": -0.17}, {"member": "HF", "r²SCAN+rVV10": -0.41, "HSE06-D3(BJ)": -0.29, "rev-vdW-DF2": -0.34, "RPBE": 0.13}, {"member": "H₂O", "r²SCAN+rVV10": -0.51, "HSE06-D3(BJ)": -0.43, "rev-vdW-DF2": -0.47, "RPBE": 0.15, "ωB97M-V on a cluster": -0.46}], "agreement": {"margin": 0.03, "all methods but RPBE and ωB97M-V on a cluster": {"on_each_member's_sign": {"agree": 6, "disagree": 1}, "on_each_pair's_order": {"agree": 13, "disagree": 3, "too_close_to_tell": 5}}, "all methods": {"on_each_member's_sign": {"agree": 0, "disagree": 6, "too_close_to_tell": 1}, "on_each_pair's_order": {"agree": 0, "disagree": 13, "too_close_to_tell": 8}}, "HSE06-D3(BJ) against r²SCAN+rVV10": {"on_each_member's_sign": {"agree": 6, "disagree": 1}, "on_each_pair's_order": {"agree": 14, "disagree": 0, "too_close_to_tell": 7}, "mean_difference": 0.0514, "mean_absolute_difference_as_percent_of_the_mean_size": 27.4, "mean_absolute_difference_in_changes_between_members_as_percent_of_their_mean_size": 86.3}, "rev-vdW-DF2 against r²SCAN+rVV10": {"on_each_member's_sign": {"agree": 7, "disagree": 0}, "on_each_pair's_order": {"agree": 14, "disagree": 0, "too_close_to_tell": 7}, "mean_difference": 0.00286, "mean_absolute_difference_as_percent_of_the_mean_size": 11.2, "mean_absolute_difference_in_changes_between_members_as_percent_of_their_mean_size": 39.0}, "RPBE against r²SCAN+rVV10": {"on_each_member's_sign": {"agree": 0, "disagree": 5, "too_close_to_tell": 2}, "on_each_pair's_order": {"agree": 0, "disagree": 10, "too_close_to_tell": 11}, "mean_difference": 0.361, "mean_absolute_difference_as_percent_of_the_mean_size": 128.4, "mean_absolute_difference_in_changes_between_members_as_percent_of_their_mean_size": 154.1}, "ωB97M-V on a cluster against r²SCAN+rVV10": {"on_each_member's_sign": {"agree": 4, "disagree": 0}, "on_each_pair's_order": {"agree": 4, "disagree": 0, "too_close_to_tell": 2}, "mean_difference": 0.0275, "mean_absolute_difference_as_percent_of_the_mean_size": 9.5, "mean_absolute_difference_in_changes_between_members_as_percent_of_their_mean_size": 16.7}}}, {"quantity": "the reaction energy, in eV", "methods_and_checks": [{"for": ["Br₂", "HBr", "HCl", "HF", "H₂O"], "about": "Plane-wave PAW DFT on slabs in VASP 6.6.1, with no zero-point terms. A learned potential proposed the structures, r²SCAN+rVV10 converged them, and any other method is a single point on those. Where 17 saddles from the same search were set against experiments, mostly for small molecules on silicon and metals, r²SCAN+rVV10's energy from the gas was off by 0.38 eV on average (70% of their mean size), and too low in 16. Against seven measured activation energies of eliminations from silanes, halodisilanes and germanes in the gas, r²SCAN+rVV10 with zero-point terms was off by 0.18 eV on average (8%), and missed our mark on the changes between like reactions (0.28 eV off, or about 100% of their mean size). On those molecules ωB97M-V (7%) and CCSD(T) (5%) met our marks. The highest step of one atom's removal didn't predict the measured activation energies of eight whole etches of Si and SiO₂, and missed our mark. Three of those, all by halogens or their atoms, had a stage for which no path to a stable product was found, and the other five were off by 0.8 eV on average (about 80%). These checks, and any counts of repeated searches, are from calculations in our DFT code, another code. The quickest 26 of 28 steps that were searched afresh in both codes had the same sort of outcome, though in one a search found only a part of the path. Their r²SCAN+rVV10 barriers and other energies differed by a mean 0.018 eV (under 2%), and by at most 0.05 eV but for two reaction energies (0.13 and 0.28 eV), whose searches probably found different products. The other 2 weren't compared. RPBE has no dispersion term, so can put a state that dispersion binds, as it does a large adsorbed molecule, far too high. The methods' agreement is therefore also counted without it. A value “on a cluster” is a hybrid's on the slab, corrected to the named method on a cluster that is cut from it, and so isn't independent of that hybrid's."}, {"for": ["Cl₂", "F₂"], "about": "Plane-wave PAW DFT on slabs in VASP 6.6.1, with no zero-point terms. A learned potential proposed the structures, r²SCAN+rVV10 converged them, and any other method is a single point on those. Where 17 saddles from the same search were set against experiments, mostly for small molecules on silicon and metals, r²SCAN+rVV10's energy from the gas was off by 0.38 eV on average (70% of their mean size), and too low in 16. Against seven measured activation energies of eliminations from silanes, halodisilanes and germanes in the gas, r²SCAN+rVV10 with zero-point terms was off by 0.18 eV on average (8%), and missed our mark on the changes between like reactions (0.28 eV off, or about 100% of their mean size). On those molecules ωB97M-V (7%) and CCSD(T) (5%) met our marks. The highest step of one atom's removal didn't predict the measured activation energies of eight whole etches of Si and SiO₂, and missed our mark. Three of those, all by halogens or their atoms, had a stage for which no path to a stable product was found, and the other five were off by 0.8 eV on average (about 80%). These checks, and any counts of repeated searches, are from calculations in our DFT code, another code. The quickest 26 of 28 steps that were searched afresh in both codes had the same sort of outcome, though in one a search found only a part of the path. Their r²SCAN+rVV10 barriers and other energies differed by a mean 0.018 eV (under 2%), and by at most 0.05 eV but for two reaction energies (0.13 and 0.28 eV), whose searches probably found different products. The other 2 weren't compared. RPBE has no dispersion term, so can put a state that dispersion binds, as it does a large adsorbed molecule, far too high. The methods' agreement is therefore also counted without it."}], "members": [{"member": "Br₂", "note": "Its own record lists a doubt.", "r²SCAN+rVV10": -0.5, "HSE06-D3(BJ)": -0.55, "rev-vdW-DF2": -0.63, "RPBE": 1.1, "ωB97M-V on a cluster": -0.45}, {"member": "Cl₂", "note": "Its own record lists a doubt. A search for the etchant's first reaction there has a record of its own. It's to the lowest product found. The first search's product gives -1.16 eV in r²SCAN+rVV10. In the lowest product one of the etchant's atoms bridges two others.", "r²SCAN+rVV10": -1.29, "HSE06-D3(BJ)": -1.2, "rev-vdW-DF2": -1.32, "RPBE": 0.16}, {"member": "F₂", "note": "Its own record lists a doubt. A search for the etchant's first reaction there has a record of its own. It's to the lowest product found. The first search's product gives -5.60 eV in r²SCAN+rVV10. In the lowest product one of the etchant's atoms bridges two others.", "r²SCAN+rVV10": -6.35, "HSE06-D3(BJ)": -6.06, "rev-vdW-DF2": -5.96, "RPBE": -5.13}, {"member": "HBr", "note": "It's to the lowest product found. The path's own is +0.42 eV in r²SCAN+rVV10. ", "r²SCAN+rVV10": 0.13, "HSE06-D3(BJ)": 0.03, "rev-vdW-DF2": 0.11, "RPBE": 1.21}, {"member": "HCl", "note": "It's to the lowest product found. The path's own is +0.52 eV in r²SCAN+rVV10. ", "r²SCAN+rVV10": 0.13, "HSE06-D3(BJ)": 0.12, "rev-vdW-DF2": 0.17, "RPBE": 1.15}, {"member": "HF", "note": "It's to the lowest product found. The path's own is +0.48 eV in r²SCAN+rVV10. ", "r²SCAN+rVV10": -0.22, "HSE06-D3(BJ)": 0.01, "rev-vdW-DF2": -0.14, "RPBE": 0.56}, {"member": "H₂O", "note": "It's to the lowest product found. The path's own is +1.02 eV in r²SCAN+rVV10. ", "r²SCAN+rVV10": 0.11, "HSE06-D3(BJ)": 0.24, "rev-vdW-DF2": 0.2, "RPBE": 0.89}], "agreement": {"margin": 0.03, "all methods but RPBE and ωB97M-V on a cluster": {"on_each_member's_sign": {"agree": 5, "disagree": 0, "too_close_to_tell": 2}, "on_each_pair's_order": {"agree": 17, "disagree": 0, "too_close_to_tell": 4}}, "all methods": {"on_each_member's_sign": {"agree": 3, "disagree": 3, "too_close_to_tell": 1}, "on_each_pair's_order": {"agree": 15, "disagree": 5, "too_close_to_tell": 1}}, "HSE06-D3(BJ) against r²SCAN+rVV10": {"on_each_member's_sign": {"agree": 5, "disagree": 0, "too_close_to_tell": 2}, "on_each_pair's_order": {"agree": 17, "disagree": 0, "too_close_to_tell": 4}, "mean_difference": 0.0829, "mean_absolute_difference_as_percent_of_the_mean_size": 10.3, "mean_absolute_difference_in_changes_between_members_as_percent_of_their_mean_size": 8.2}, "rev-vdW-DF2 against r²SCAN+rVV10": {"on_each_member's_sign": {"agree": 7, "disagree": 0}, "on_each_pair's_order": {"agree": 18, "disagree": 0, "too_close_to_tell": 3}, "mean_difference": 0.06, "mean_absolute_difference_as_percent_of_the_mean_size": 8.9, "mean_absolute_difference_in_changes_between_members_as_percent_of_their_mean_size": 8.3}, "RPBE against r²SCAN+rVV10": {"on_each_member's_sign": {"agree": 4, "disagree": 3}, "on_each_pair's_order": {"agree": 16, "disagree": 2, "too_close_to_tell": 3}, "mean_difference": 1.13, "mean_absolute_difference_as_percent_of_the_mean_size": 90.8, "mean_absolute_difference_in_changes_between_members_as_percent_of_their_mean_size": 17.5}}}]}